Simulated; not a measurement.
{"formula": "MgWO4", "space_group": "P2/c", "property": "relaxed structure and formation energy", "method": {"name": "r²SCAN", "program": "dft", "known_error": "On oxides and halides in our tests, it missed measured formation enthalpies by 0.07 eV per atom and volumes by 1% on average. Its competing phases and elements may have used one too. Put on one zero, their energies agreed within 0.13 meV per atom in nine of ten, but about one magnetic run in fifty ended in another state."}, "notes": ["A learned potential took the relaxation's first steps, and DFT finished it. No distortion of lower symmetry was looked for, except any that an order of spins or orbitals brings, so the crystal may be unstable against one.", "The values with spin–orbit coupling rest on a further run, with no atom moved. All the others leave it out.", "The hull is built from a list of measured and predicted phases of these elements, in the same method. Most of those were relaxed by a learned potential and then loosely by DFT, which in a few left the potential's cell as it was.", "In our tests the cohesive energies of 22 transition metals missed by 0.4 eV per atom on average, and a compound carries its elements' errors in proportion.", "A label such as O1 counts that element's sites, in the structure's order.", "The formation energy is relative to hcp Mg, bcc W and O₂ molecules.", "In a wide-gap oxide of Ti, V, Nb, Ta, Mo or W, the gap in r²SCAN is typically 0 to 15% below the measured edge of absorption, by our tests."], "caution": "Some of these results are doubtful; see the notes after them.", "structure": {"cell": {"a": 4.685, "b": 5.687, "c": 4.923, "beta": 90.5}, "sites": [["Mg", "2e", 0, 0.1713, 0.25], ["W", "2f", 0.5, 0.6827, 0.25], ["O", "4g", 0.243, 0.1229, 0.5995], ["O", "4g", 0.284, 0.3926, 0.0633]], "relaxed_in": "r²SCAN", "before_relaxation": {"source": "a measured one from the Crystallography Open Database", "space_group": "P2/c", "cell": {"a": 4.695, "b": 5.683, "c": 4.937, "beta": 90.93}, "sites": [["Mg", "2e", 0, 0.175, 0.25], ["W", "2f", 0.5, 0.6818, 0.25], ["O", "4g", 0.245, 0.123, 0.599], ["O", "4g", 0.28, 0.394, 0.065]]}}, "values": {"formation_energy_eV_per_atom": -2.655, "energy_above_hull_meV_per_atom": 0, "cohesive_energy_eV_per_atom": 6.16, "band_gap_eV": 3.8, "gap_is_direct": false, "least_direct_gap_eV": 3.88, "density_g_per_cm3": 6.89, "volume_Å3_per_atom": 10.93, "magnetic_order": "none", "formation_energy_with_spin_orbit_eV_per_atom": -2.645, "band_gap_with_spin_orbit_eV": 3.78, "least_direct_gap_with_spin_orbit_eV": 3.87, "dimensions_of_bonding": 3, "is_polar": false, "nearest_neighbours_Å": {"W–O": 1.79, "Mg–O": 2.05}, "neighbours": {"Mg": "6 O (2 at 2.05, 2 at 2.07 and 2 at 2.16 Å) [MgO₆ octahedron, angles 78 to 104°]", "W": "6 O (2 at 1.79, 2 at 1.90 and 2 at 2.14 Å) [WO₆ octahedron, uneven bonds, angles 74 to 104°]", "O1": "1 W at 1.79 Å and 2 Mg at 2.07 and 2.16 Å", "O2": "2 W at 1.90 and 2.14 Å and 1 Mg at 2.05 Å"}, "shortest_distances_of_other_pairs_Å": {"Mg–Mg": 3.14, "W–W": 3.22, "Mg–W": 3.48}, "lowest_mixture_of_other_formulas": [{"formula": "Mg3WO6", "space_group": "R-3", "share_of_atoms": 0.556, "formation_energy_eV_per_atom": -2.749, "structure_is_from": "Alexandria"}, {"formula": "WO3", "space_group": "Pbcn", "share_of_atoms": 0.444, "formation_energy_eV_per_atom": -2.313, "structure_is_from": "the Materials Project"}], "energy_above_that_mixture_meV_per_atom": -99}, "measured": ["Measured at an unlisted temperature: a = 4.695 Å, b = 5.683 Å, c = 4.937 Å and β = 90.93° (Zeitschrift für Kristallographie 207, 193, 1993; COD 9013903). The relaxed volume is 0.4% smaller. In the measured cell, the relaxed fractional coordinates put every atom within 0.03 Å of its measured place.", "The measured enthalpy of formation is −2.621 eV per atom, at room temperature, taken here to be of the form with space group P2/c (quoted by Friedrich et al., arXiv:1811.08952, 2018).", "The measured optical gap is 4.17 eV, at an unstated temperature, by ultraviolet–visible spectroscopy, on a sample made by solid-state reaction, taken here to be of the form with space group P2/c (Bhuyan et al., Journal of Materials Science, 2017).", "The measured bulk modulus is 160 ± 13 GPa, by high-pressure x-ray diffraction, on a powder (Ruiz-Fuertes et al., arXiv:0911.5609, 2009).", "The measured slope of the bulk modulus with pressure is 4.5, by high-pressure x-ray diffraction, on a powder (Ruiz-Fuertes et al., arXiv:0911.5609, 2009).", "The measured pressure of the first change of structure is 26 GPa, to a phase that is tentatively triclinic, by Raman scattering in neon, on a single crystal (Ruiz-Fuertes et al., arXiv:1107.0160, 2011).", "The measured highest Raman-active phonon that isn't an LO mode is 917 cm⁻¹, by Raman scattering, on a single crystal (Krutyak et al., 2020).", "A measured enthalpy of formation is usually for about 298 K, and from the elements in their standard states. It includes zero-point motion and the heat that the compound and its elements take up from 0 K, which a calculated formation energy leaves out.", "Measured: band gap 4.06 eV (wolframite, monoclinic).", "Measured: band gap 4.95 eV (77 K, excitation threshold of thermally stimulated luminescence).", "Measured: band gap 4.06 eV (wolframite, direct, optical absorption).", "Measured: density 6.89 g/cm³.", "Measured: formation enthalpy -345.2 kcal/mol (298 K).", "Measured: formation enthalpy -345.2 kcal/mol, or -2.495 eV/atom (298 K).", "Measured: volume 11.00 Å³/atom (diffraction).", "Measured: volume 10.98 Å³/atom (diffraction)."], "notes_on_the_results": {"notes": ["Through its 6 O, Mg shares edges with 2 Mg, and corners with 8 W. Through its 6 O, W shares edges with 2 W, and corners with 8 Mg.", "Only estimates put some other structures of this formula higher, so one may still be lower. They rest partly on a stored DFT result in the DFT code's r²SCAN, and partly on a structure that a learned potential relaxed, and DFT didn't.", "The relaxed crystal is itself among the listed phases, one from the Materials Project, and the Materials Project or the COD lists a sample in its space group.", "No moments survive from a start with parallel spins.", "The band gap is indirect, from the zone-boundary point k = (0.5, 0, 0) to the zone-boundary point k = (0, 0.5, 0). The least direct gap lies at the zone-boundary point k = (0, 0.5, 0). Here k is in the reciprocal axes of the conventional cell."]}, "run_times": {"relaxation_and_ground_state": ["r²SCAN single point, 3 runs (12 atoms): from 8 s (300 k-points) to 19 s (72 k-points, spin-polarised) on 4 vCPUs, summing to 39 s.", "r²SCAN relaxation (12 atoms, 72 k-points, 7 steps): 10 s on 4 vCPUs (Intel Xeon 6975P-C).", "r²SCAN single point with band energies, 3 runs (12 atoms, 72 k-points): from 5 s (bands at 30 k-points) to 30 s (bands at 163 k-points) on 4 vCPUs, summing to 40 s.", "r²SCAN+SOC single point with band energies (12 atoms, 48 k-points, bands at 14 k-points): 18 s on 4 vCPUs (Intel Xeon Platinum 8488C).", "Together these used 7.1 vCPU-minutes."]}}